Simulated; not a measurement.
{"reaction": "[Ni(H₂O)₆]²⁺ + C₃H₄N₂ ⇌ [Ni(C₃H₄N₂)(H₂O)₅]²⁺ + H₂O", "what": "Binding of C₃H₄N₂, to give Ni(II) with 1 × pyrazole, at a net charge of +2", "ligand": {"name": "pyrazole", "as_a_neutral_molecule": "C₃H₄N₂", "SMILES_without_its_movable_protons,_and_with_its_donors_numbered": "c1cc[n-:1][n:2]1"}, "about": "An equilibrium in water at 25 °C and infinite dilution, of the sort that decides what wet etches, cleans and polishes dissolve and keep in solution. A complex here has one central atom, and is given in its lowest form found, with whatever number of bound waters that has. Ions and ligands are crossed to fill series, so many of these species would really precipitate, polymerise or react further, or form too slowly to be seen, and none of that is considered.", "series": ["Binding of C₃H₄N₂, to give M(II) with 1 × pyrazole, at a net charge of +2", "Binding of L, with a charge of 0, to give Ni(II) with 1 × L, at a net charge of +2", "Binding of C₃H₄N₂, to give Ni(II) with n × pyrazole, at a net charge of +2"], "method": {"solvent": "There are two models of the water, both inside a continuum. The fuller one gives each solute 12 explicit outer waters, beyond any that are bound to its centre. The other has no outer waters. The continuum has no hydrogen bonds, and hydrates small or highly charged ions too weakly, so without outer waters a reaction that neutralises charge is often too favourable by many powers of ten.", "structures": "The learned potential OrbMol-v2, with a cheap continuum and corrections from DFT, searched the number of bound waters, the donors, the protons' places, the shape and the conformation. The lowest forms were then relaxed in B3LYP-D4 by PySCF, in C-PCM water with SMD's radii, with def2-SVP on H to F, def2-TZVP on heavier atoms (less the main groups' f functions), and diffuse functions on N, chalcogens and halogens. They were ranked by their free energy in ωB97M-V, the main method, less 8 kJ/mol for each bound water, which is our estimate of its gain from outer waters. The lowest was given outer waters, as were any close second and any likely form with one or two more bound waters, which may last only among outer ones. The lowest of those was then taken, by that method and the potential's vibrations, or by DFT's own where those were in doubt. It's used in every method. The model with no outer waters uses the form from which that cluster was begun, which needn't be its own lowest. Except under its clusters, a species is described below as it is with no outer waters.", "outer_waters": "The learned potential searched about 250 arrangements of the outer waters on that form, and B3LYP-D4 relaxed the whole of the likeliest cluster in which the solute keeps its protons and ligands. Its vibrations are from one-sided differences of DFT's forces, less the potential's estimate of their anharmonic error. A solute X has the chemical potential of X(H₂O)₁₂, less that of (H₂O)₁₂ at a twelfth of the liquid's concentration. One minimum so stands for the liquid's many arrangements. Bound waters may come off as it relaxes, which leaves more than 12 outer ones, and those further ones are subtracted at water's own chemical potential. The solute's conformation isn't searched again among the waters, so it may keep an inner hydrogen bond that they would really open. A free ligand, or an ion with only water's ligands, usually has the mean of two or three independent searches. Any CCSD(T) value with outer waters is ωB97M-V's, plus what CCSD(T) changes in the reaction without them, in which each proton is for this counted as H₃O⁺ less H₂O. There is none if a species has another form among the waters.", "free_energies": "All methods share the terms for nuclear motion: a rigid rotor with B3LYP-D4's unscaled harmonic vibrations, from differences of its forces, with Grimme's free-rotor entropy for modes under about 100 cm⁻¹. Small imaginary wavenumbers, which waters' nearly free turns often give, count as real. The terms include the spin's multiplicity and the symmetry number, which for a complex and its clusters is that of its donors on the nearest ideal polyhedron, halved if it's chiral and its ligand isn't. A linear complex has the whole molecule's, if that is larger. Other forms, conformers and orbital degeneracy aren't counted. Solutes are at 1 mol/L, and water is the pure liquid.", "energies": "Final energies are single points by PySCF, in the def2-TZVPD basis with density fitting, in SMD's continuum of water at 25 °C, with SMD18's radii for Br and I and at least 2 Å for each metal. Elements past Kr have def2's scalar-relativistic core potentials, and there is no other relativity, no spin–orbit coupling and no counterpoise correction. The second continuum is C-PCM, with 1.2 times the van der Waals radii (1.32 Å for H, and at least 2.4 Å for metals) and no surface tensions. The values in a vacuum are on the same structures. There most ions with two or more negative charges don't bind their last electrons, which only the basis holds in. Open shells are unrestricted. Several fillings of the centre's open shell were tried where its levels lie close. ", "water": "With outer waters, a water molecule's chemical potential is the step from (H₂O)₁₂ to (H₂O)₁₃, by the means of about 16 searches of each. Without them, it's that of one molecule in the continuum, at 55.34 mol/L.", "properties": "Charges, spins and Wiberg's bond orders are of ωB97M-V's orbitals in SMD, in intrinsic atomic orbitals that are built on the free atoms' Hartree–Fock orbitals. The frontier levels are that calculation's too, where the lowest empty one is often a diffuse state, and the dipole is about the centre of mass.", "tests": "Of 464 species that were searched again with twice the starts, 13 came out over 14 kJ/mol lower with outer waters, which is 2.5 powers of ten in a constant, and 13 as much higher. The largest fall was 25 kJ/mol. Of 925 searches of outer waters on ions that had several, 1 ended over 25 kJ/mol above their middle one, or the lower of two. Such a stray is left out, but wouldn't be noticed in a complex with a ligand, which nearly always has only one. In 189 reactions with no outer waters, ωB97M-V/def2-QZVPPD was 2.9 kJ/mol from the main method on average (4.2% of their free energies' mean size). In 189 reactions with no outer waters, ωB97M-V by Psi4 was 0.9 kJ/mol from the main method on average (1.3% of their free energies' mean size).", "runs": "The runs below include those on rival forms, whose warnings needn't apply to the forms that are used."}, "results": [{"model": "with 12 outer waters", "equation": "[Ni(H₂O)₆]²⁺ + C₃H₄N₂ ⇌ [Ni(C₃H₄N₂)(H₂O)₅]²⁺ + H₂O", "known_error": "Against 553 binding constants that were measured, or follow from measured constants, ωB97M-V's values with 12 outer waters were 2.5 powers of ten off on average (50% of their mean size), with a mean error of +1.8. The other methods' average misses were: PBE0-D3(BJ) 3.3, r²SCAN-D4 2.9, CCSD(T) 2.5 (on 131). Between like-charged cases that differ only in the ion or the ligand, the 2741 changes were off by 67% of their measured mean size, and 92% of the 1754 of a power of ten or more had the right sign. Within one oxidation state, the 2708 changes were off by 67% of their measured mean size, and 92% of the 1736 of a power of ten or more had the right sign. The check of ωB97M-V, whose marks were 2 powers of ten, 50% and 85%, was missed. For the 270 with a ligand that we class, like this one, as binding by one donor, the mean error was +0.3, with a standard deviation of 1.9. For the 78 with this case's charges, the mean error was +2.4, with a standard deviation of 1.8. For the 43 with this ion, the mean error was +3.4, with a standard deviation of 2.5. Too few have this ligand to give an error for those.", "scatter": "Independent searches of one solute's outer waters scatter by about 6 kJ/mol, which here is a standard deviation of about 1.3 in the value.", "log₁₀ K of binding": {"ωB97M-V": 5.8, "PBE0-D3(BJ)": 5.3, "r²SCAN-D4": 5.4}, "agreement": "The 3 methods agree in sign, and span 0.5, or 9% of ωB97M-V's value. They share the structures and the model of the water, whose errors aren't in that spread."}, {"model": "with no outer waters", "equation": "[Ni(H₂O)₆]²⁺ + C₃H₄N₂ ⇌ [Ni(C₃H₄N₂)(H₂O)₅]²⁺ + H₂O", "known_error": "Against 553 binding constants that were measured, or follow from measured constants, ωB97M-V's values with no outer waters were 9.3 powers of ten off on average (185% of their mean size), with a mean error of +9.3. The other methods' average misses were: PBE0-D3(BJ) 10.0, r²SCAN-D4 10.1, LC-ωPBE-D3(BJ) 10.4, CCSD(T) 9.1 (on 188). Between like-charged cases that differ only in the ion or the ligand, the 2741 changes were off by 121% of their measured mean size, and 93% of the 1754 of a power of ten or more had the right sign. Within one oxidation state, the 2708 changes were off by 120% of their measured mean size, and 93% of the 1736 of a power of ten or more had the right sign. The check of ωB97M-V, whose marks were 2 powers of ten, 50% and 85%, was missed. For the 270 with a ligand that we class, like this one, as binding by one donor, the mean error was +6.9, with a standard deviation of 5.1. For the 78 with this case's charges, the mean error was +4.3, with a standard deviation of 3.5. For the 43 with this ion, the mean error was +9.3, with a standard deviation of 5.4. Too few have this ligand to give an error for those.", "log₁₀ K of binding": {"ωB97M-V": 3.5, "PBE0-D3(BJ)": 4.0, "r²SCAN-D4": 3.6, "LC-ωPBE-D3(BJ)": 4.7}, "agreement": "The 4 methods agree in sign, and span 1.2, or 34% of ωB97M-V's value. They share the structures and the model of the water, whose errors aren't in that spread.", "in_another_continuum": {"ωB97M-V in C-PCM": 5.0}}], "free_energy's_parts_kJ_per_mol": {"ωB97M-V energy in a vacuum": -91.1, "ωB97M-V SMD solvation": 58.9, "B3LYP-D4 nuclear motion, with spin and symmetry": 12.3, "total with no outer waters": -19.9, "ωB97M-V change to the model with outer waters": -12.9, "total with 12 outer waters": -32.9}, "second_search": {"about": "The species were searched again, with twice the starts and other random numbers, and their outer waters once more. The record's other values are the first search's.", "equation": "[Ni(H₂O)₆]²⁺ + C₃H₄N₂ ⇌ [Ni(C₃H₄N₂)(H₂O)₅]²⁺ + H₂O", "ωB97M-V's log₁₀ K of binding": {"with 12 outer waters": 5.1, "with no outer waters": 2.5}, "ωB97M-V_free_energy_above_the_first_search's_form_with_no_outer_waters_kJ_per_mol": {"[Ni(H₂O)₆]²⁺": -4.2, "C₃H₄N₂": 0.0, "[Ni(C₃H₄N₂)(H₂O)₅]²⁺": 1.3}}, "species": [{"species": "[Ni(H₂O)₆]²⁺", "spin": "triplet", "spins_tried": ["triplet"], "ωB97M-V_⟨S²⟩": 2.003, "coordination_number": 6, "shape": "octahedral", "bonds_to_the_centre": [{"donor": "H₂O", "B3LYP-D4_lengths_Å": [2.083, 2.084, 2.085, 2.086, 2.086, 2.088], "ωB97M-V_bond_orders": [0.17, 0.17, 0.17, 0.17, 0.17, 0.16]}], "ωB97M-V_charges_e": {"Ni": 1.42, "H₂O, on average": 0.1}, "ωB97M-V_spin_on_the_centre": 1.78, "most_positive_proton": {"on": "O", "ωB97M-V_charge_e": 0.436, "B3LYP-D4_bond_length_Å": 0.972}, "ωB97M-V_levels_eV": {"highest filled": -11.33, "lowest empty": 0.349}, "ωB97M-V_dipole_D": 3.65, "ωB97M-V_SMD_solvation_energy_kJ_per_mol": -916.6, "B3LYP-D4_zero_point_energy_kJ_per_mol": 390.5, "B3LYP-D4_symmetric_stretch_of_the_bonds_to_the_centre_cm⁻¹": 361, "symmetry_number": 24, "searched": {"relaxations by the learned potential": 264, "constitutions ranked by DFT": 7, "forms that DFT began to relax": 5}, "its_clusters_with_outer_waters": [{"hydrogen_bonds_given_to_the_outer_waters": 12, "hydrogen_bonds_taken_from_them": 6, "ωB97M-V_charge_on_them_e": 0.51, "B3LYP-D4_bonds_to_the_centre_Å": {"H₂O": [2.1, 2.103, 2.104, 2.112, 2.113, 2.114]}, "ωB97M-V_chemical_potential_less_that_with_no_outer_waters_kJ_per_mol": -19.2}, {"hydrogen_bonds_given_to_the_outer_waters": 12, "hydrogen_bonds_taken_from_them": 5, "ωB97M-V_charge_on_them_e": 0.55, "B3LYP-D4_bonds_to_the_centre_Å": {"H₂O": [2.098, 2.099, 2.101, 2.102, 2.119, 2.124]}, "ωB97M-V_chemical_potential_less_that_with_no_outer_waters_kJ_per_mol": -19.9}, {"hydrogen_bonds_given_to_the_outer_waters": 12, "hydrogen_bonds_taken_from_them": 5, "ωB97M-V_charge_on_them_e": 0.56, "B3LYP-D4_bonds_to_the_centre_Å": {"H₂O": [2.079, 2.094, 2.108, 2.108, 2.121, 2.14]}, "ωB97M-V_chemical_potential_less_that_with_no_outer_waters_kJ_per_mol": -19.3}]}, {"species": "C₃H₄N₂", "spin": "singlet", "the_ligands'_movable_protons_are_on": {"ring N": 1}, "most_positive_proton": {"on": "N", "ωB97M-V_charge_e": 0.366, "B3LYP-D4_bond_length_Å": 1.018}, "ωB97M-V_most_negative_donor's_charge_e": -0.34, "ωB97M-V_levels_eV": {"highest filled": -9.419, "lowest empty": 1.356}, "ωB97M-V_dipole_D": 3.29, "ωB97M-V_SMD_solvation_energy_kJ_per_mol": -28.4, "B3LYP-D4_zero_point_energy_kJ_per_mol": 186.8, "symmetry_number": 1, "searched": {"relaxations by the learned potential": 132, "constitutions ranked by DFT": 1, "forms that DFT began to relax": 1}, "its_clusters_with_outer_waters": [{"hydrogen_bonds_given_to_the_outer_waters": 1, "hydrogen_bonds_taken_from_them": 2, "ωB97M-V_charge_on_them_e": -0.06, "ωB97M-V_chemical_potential_less_that_with_no_outer_waters_kJ_per_mol": 16.0}, {"hydrogen_bonds_given_to_the_outer_waters": 1, "hydrogen_bonds_taken_from_them": 2, "ωB97M-V_charge_on_them_e": -0.07, "ωB97M-V_chemical_potential_less_that_with_no_outer_waters_kJ_per_mol": 16.1}, {"hydrogen_bonds_given_to_the_outer_waters": 1, "hydrogen_bonds_taken_from_them": 2, "ωB97M-V_charge_on_them_e": -0.06, "ωB97M-V_chemical_potential_less_that_with_no_outer_waters_kJ_per_mol": 13.5}]}, {"species": "[Ni(C₃H₄N₂)(H₂O)₅]²⁺", "spin": "triplet", "spins_tried": ["triplet"], "ωB97M-V_⟨S²⟩": 2.003, "coordination_number": 6, "shape": "octahedral", "opposite_each_other": ["H₂O and H₂O", "H₂O and H₂O", "H₂O and ring N of C₃H₄N₂"], "bonds_to_the_centre": [{"donor": "ring N of C₃H₄N₂", "B3LYP-D4_lengths_Å": [2.041], "ωB97M-V_bond_orders": [0.24]}, {"donor": "H₂O", "B3LYP-D4_lengths_Å": [2.096, 2.098, 2.099, 2.1, 2.11], "ωB97M-V_bond_orders": [0.16, 0.16, 0.16, 0.16, 0.15]}], "ωB97M-V_charges_e": {"Ni": 1.39, "C₃H₄N₂": 0.12, "H₂O, on average": 0.1}, "ωB97M-V_spin_on_the_centre": 1.77, "the_ligands'_movable_protons_are_on": {"ring N": 1}, "most_positive_proton": {"on": "O", "ωB97M-V_charge_e": 0.437, "B3LYP-D4_bond_length_Å": 0.971}, "ωB97M-V_levels_eV": {"highest filled": -9.819, "lowest empty": 0.371}, "ωB97M-V_dipole_D": 11.96, "ωB97M-V_SMD_solvation_energy_kJ_per_mol": -855.2, "B3LYP-D4_zero_point_energy_kJ_per_mol": 516.0, "symmetry_number": 4, "searched": {"relaxations by the learned potential": 528, "constitutions ranked by DFT": 18, "forms that DFT began to relax": 5}, "B3LYP-D4_harmonic_wavenumbers_cm⁻¹": "94i 65i 48i 32 55 70 93 120 122 131 139 151 156 169 172 188 218 222 269 305 337 339 350 438 441 444 446 457 580 584 593 600 603 608 645 698 782 894 923 938 958 1049 1067 1137 1203 1284 1400 1443 1516 1564 1577 1578 1581 1583 1585 3263 3272 3282 3565 3745 3745 3746 3748 3750 3820 3821 3821 3822 3825", "B3LYP-D4_atoms_Å": "Ni 0.000 0.000 0.000; C -3.695 1.605 -1.087; C -3.056 2.831 -0.944; C -1.739 2.510 -0.567; N -1.591 1.183 -0.488; N -2.784 0.652 -0.806; H -4.714 1.342 -1.365; H -3.483 3.820 -1.092; H -0.899 3.166 -0.351; O 0.615 -0.107 -2.003; O -0.478 0.100 2.041; O 1.263 1.654 0.256; O 1.622 -1.253 0.456; O -1.227 -1.698 -0.251; H 1.369 -2.134 0.777; H -1.419 0.251 2.225; H -0.905 -2.337 -0.909; H -0.106 -0.060 -2.653; H 1.563 1.775 1.172; H -0.239 -0.693 2.549; H 1.107 -0.916 -2.219; H -2.891 -0.362 -0.806; H -1.375 -2.211 0.560; H 2.072 1.617 -0.278; H 2.226 -0.899 1.129", "its_clusters_with_outer_waters": [{"hydrogen_bonds_given_to_the_outer_waters": 10, "hydrogen_bonds_taken_from_them": 3, "ωB97M-V_charge_on_them_e": 0.52, "B3LYP-D4_bonds_to_the_centre_Å": {"ring N of C₃H₄N₂": [2.055], "H₂O": [2.086, 2.099, 2.103, 2.106, 2.14]}, "ωB97M-V_chemical_potential_less_that_with_no_outer_waters_kJ_per_mol": -26.2}], "the_first_cluster's_B3LYP-D4_atoms_Å": "Ni 0.000 0.000 0.000; C -3.750 1.551 -0.981; C -3.141 2.794 -0.850; C -1.806 2.506 -0.503; N -1.624 1.185 -0.427; N -2.806 0.624 -0.721; H -4.768 1.262 -1.236; H -3.597 3.770 -0.990; H -0.979 3.183 -0.304; O 0.286 -0.242 -2.065; O -0.250 0.208 2.078; O 1.275 1.676 0.005; O 1.742 -1.172 0.413; O -1.266 -1.655 -0.099; H 1.582 -2.087 0.766; H -1.131 0.593 2.315; H -0.932 -2.361 -0.700; H -0.414 -0.781 -2.514; H 1.896 1.591 0.757; H -0.182 -0.646 2.572; H 1.160 -0.642 -2.282; H -2.875 -0.394 -0.704; H -1.604 -2.110 0.710; H 1.843 1.755 -0.805; H 2.232 -0.700 1.118; O -2.688 1.256 2.739; H -2.946 1.955 2.117; H -3.377 0.580 2.638; O -0.411 -3.535 -1.958; H 0.548 -3.455 -2.083; H -0.807 -2.994 -2.673; O -1.645 -1.527 -3.487; H -2.520 -1.396 -3.091; H -1.590 -0.871 -4.229; O 1.356 -3.609 1.510; H 0.645 -4.189 1.123; H 2.135 -4.171 1.634; O 0.168 2.009 -3.571; H 0.150 1.249 -2.937; H -0.338 2.713 -3.136; O 2.893 -0.978 -2.069; H 3.356 -1.749 -2.429; H 2.689 -1.183 -1.127; O 2.791 1.844 -2.268; H 2.956 0.881 -2.348; H 2.053 2.021 -2.885; O -0.762 -4.970 0.501; H -0.788 -4.596 -0.402; H -1.407 -4.433 1.010; O -1.386 0.477 -5.312; H -0.828 1.100 -4.789; H -0.867 0.276 -6.106; O -2.174 -3.077 2.036; H -3.061 -2.953 2.403; H -1.534 -2.784 2.728; O 0.001 -2.175 3.382; H 0.290 -2.238 4.304; H 0.614 -2.740 2.850; O 2.494 0.756 2.321; H 3.058 1.024 3.062; H 1.577 0.733 2.658"}], "run_times": ["a search by a learned potential (OrbMol-v2, with a cheap continuum), with single points by B3LYP-D4 in C-PCM water in PySCF, 4 runs (3 to 25 atoms): 18 to 679 s each on 8 vCPUs (AMD EPYC, Intel Xeon).", "relaxation of the likeliest forms by B3LYP-D4 in C-PCM water, in PySCF, 2 runs (19 atoms): 283 to 481 s each on 8 vCPUs (AMD EPYC).", "a search by a learned potential (OrbMol-v2, with a cheap continuum), with single points and forces by B3LYP-D4 in C-PCM water in PySCF, 3 runs (19 to 25 atoms): 189 to 480 s each on 8 vCPUs (AMD EPYC, Intel Xeon).", "relaxation of the likeliest forms by B3LYP-D4 in C-PCM water, in PySCF, 3 runs (3 to 9 atoms): 17 to 26 s each on 4 vCPUs (AMD EPYC, Intel Xeon).", "vibrations by B3LYP-D4 in C-PCM water, in PySCF, 3 runs (3 to 9 atoms): 5 to 80 s each on 4 vCPUs (AMD EPYC, Intel Xeon).", "def2-TZVPD single points in PySCF, in four functionals in SMD water, and in ωB97M-V also in C-PCM and a vacuum, 17 runs (3 to 25 atoms): 11 to 1,450 s each on 4 vCPUs (AMD EPYC, Intel Xeon).", "vibrations by B3LYP-D4 in C-PCM water, in PySCF, 5 runs (19 to 25 atoms): 258 to 1,038 s each on 16 vCPUs (AMD EPYC, Intel Xeon).", "a search of outer waters by a learned potential (OrbMol-v2, with a cheap continuum), 10 runs (45 to 61 atoms): 633 to 1,369 s each on 32 vCPUs (AMD EPYC, Intel Xeon).", "relaxation with outer waters by B3LYP-D4 in C-PCM water, in PySCF, 8 runs (45 to 55 atoms): 387 to 1,260 s each on 16 vCPUs (AMD EPYC, Intel Xeon).", "vibrations with outer waters by B3LYP-D4 in C-PCM water, in PySCF, 26 runs (45 to 61 atoms): 1,292 to 2,385 s each on 32 vCPUs (AMD EPYC, Intel Xeon).", "def2-TZVPD single points in PySCF, in three functionals in SMD water, 8 runs (45 to 55 atoms): 629 to 1,486 s each on 16 vCPUs (AMD EPYC, Intel Xeon).", "relaxation of the likeliest forms by B3LYP-D4 in C-PCM water, in PySCF, 5 runs (25 atoms): 110 to 715 s each on 16 vCPUs (AMD EPYC).", "relaxation with outer waters by B3LYP-D4 in C-PCM water, in PySCF, 2 runs (61 atoms): 971 to 1,904 s each on 32 vCPUs (AMD EPYC).", "def2-TZVPD single points in PySCF, in three functionals in SMD water, 2 runs (61 atoms): 1,392 to 1,580 s each on 32 vCPUs (AMD EPYC, Intel Xeon).", "a search by a learned potential (OrbMol-v2, with a cheap continuum), with single points by B3LYP-D4 in C-PCM water in PySCF, 3 runs (9 to 25 atoms): 58 to 438 s each on 16 vCPUs (AMD EPYC).", "a search by a learned potential (OrbMol-v2, with a cheap continuum), with single points and forces by B3LYP-D4 in C-PCM water in PySCF, 3 runs (19 to 25 atoms): 181 to 661 s each on 16 vCPUs (AMD EPYC, Intel Xeon)."]}